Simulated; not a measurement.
{"formula": "CaMgPd6", "space_group": "P4/mmm", "property": "optical response and colour of a metal", "method": {"name": "r²SCAN", "program": "dft", "known_error": "In our tests on 21 metals, its reflectance near 633 nm missed the measured one by 4 percentage points in the median, but by 19 to 28 in copper, TiN and AuAl₂, and in an earlier test by 38 in VN."}, "notes": ["The spectrum is that of independent particles, without local fields or spin–orbit coupling. The free electrons' damping isn't calculated, but taken as 0.1 eV. The transitions between bands are smeared by 0.1 eV, and their lifetimes, which would smooth peaks and dips, are left out.", "A reflectance is a flat surface's at normal incidence, and the colour is that of its mirror reflection in daylight. They and ε are means over polarisations. The film is free-standing and has that mean ε, and the sunlight is AM1.5G. The sphere is far smaller than the wavelength, and a value for a range is a mean over photon energy. The dip is the lowest clear local minimum from 390 to 750 nm, and its place is only rough.", "The lowest plasmon is taken as the first energy at which ε₁ rises through zero with an ε₂ under 2, or under 5 if that zero is sharp."], "structure": {"cell": {"a": 4.014, "c": 8.014}, "sites": [["Ca", "1a", 0, 0, 0], ["Mg", "1b", 0, 0, 0.5], ["Pd", "1c", 0.5, 0.5, 0], ["Pd", "1d", 0.5, 0.5, 0.5], ["Pd", "4i", 0, 0.5, 0.2637]], "relaxed_in": "r²SCAN", "starting_structure": "a calculated one from the Alexandria database"}, "values": {"unscreened_plasma_energy_of_free_electrons_eV": 4.6, "polarisation_of_plasmon_and_onset": "none, as they are those of the mean ε", "lowest_plasmon_eV": null, "interband_onset_eV": null, "reflectance_percent": {"450 nm": 52, "550 nm": 55, "633 nm": 54, "650 nm": 54}, "permittivity_at_633_nm": {"ε1": -2.7, "ε2": 16}, "dip_in_reflectance": {"wavelength_nm": 480, "reflectance_percent": 50}, "interband_ε2": {"0.5 eV": 59, "0.75 eV": 44, "1 eV": 33, "1.25 eV": 29, "1.5 eV": 22, "2 eV": 16, "3 eV": 12, "5 eV": 5.3}, "plasmonic_quality_−ε1/ε2_at_633_nm": 0.17, "colour_CIELAB": {"L*": 78, "a*": 0, "b*": 2, "C*": 2}, "sunlight_absorbed_by_an_opaque_piece_percent": 39, "daylight_through_a_10_nm_film_percent": 28, "width_of_hyperbolic_range_eV": 0.0, "absorption_of_a_small_sphere_in_water_um2_per_um3": {"400 to 700 nm": 19, "700 to 1350 nm": 5.6}, "mean_interband_ε2_from_800_to_2500_nm": 36}, "ground_state": {"method": "r²SCAN", "program": "dft", "energy_above_hull_meV_per_atom": 34, "magnetic_order": "none"}, "notes_on_the_results": {"notes": ["The mean ε₁ first rises through zero at 8.35 eV, but with an ε₂ of 2.0 that is too damped to count as a plasmon. With such a loss a zero counts only if its width is under a fifth of its energy, and this one's width is 7.31 eV. The mean ε has no plasmon up to 24 eV.", "The mean ε₂ of the transitions between bands is already over 1 at 0.3 eV, the lowest energy that is looked at, so no onset is given.", "The absorption of a small sphere of it in water has no strong, clear peak between 0.5 and 5 eV, but rises to 90 μm² per μm³ by 5 eV. The sphere's plasmon needs ε₁ near −3.5 and a small ε₂.", "From 7.45 eV to 7.72 eV, ε₁ is negative for one polarisation and positive for another. But to count as hyperbolic it has to be larger in size than ε₂ in both, and no such range is 0.05 eV wide. Within that stretch it comes nearest at 7.56 eV, where ε is −0.23 + 2.2i across c and 0.10 + 2.6i along c."]}, "run_times": {"this_property": ["r²SCAN single point with independent-particle optics (8 atoms, 486 k-points, 141 bands, k·p interpolation between the k-points): 2.0 min on 4 vCPUs (AMD EPYC)."]}}